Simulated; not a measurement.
{"formula": "C8H16Cl2S2Se", "space_group": "C2/c", "property": "electric field gradients and quadrupole couplings", "method": {"name": "r²SCAN+rVV10", "program": "dft", "known_error": "In our tests on 74 crystals, 83 quadrupole couplings of various elements lay typically 10% from the measured ones, and within 25% four times in five, though small ones can be far off."}, "notes": ["The gradients are for atoms at rest. Vzz is the tensor's principal value of largest size. A coupling is the size of eQVzz/h, for the isotope's tabulated quadrupole moment Q (Stone, IAEA, INDC(NDS)-0833, 2021). A site's number counts its element's sites in the structure's order.", "Our tests had no ²H. Where water or a CH₃, NH₃ or NH₄ group turns, a measured coupling is an average, and can be far smaller.", "The remaining notes are on the crystal's structure and ground state.", "In a crystal of molecules, the gap in r²SCAN+rVV10 was typically 35 to 45% narrower than by G₀W₀ in our tests."], "caution": "Some of these results are doubtful; see the notes after them.", "values": {"sites": {"C1": {"Vzz_1e21_V_per_m2": 1.0, "asymmetry": 0.72}, "C2": {"Vzz_1e21_V_per_m2": 3.23, "asymmetry": 0.2}, "C3": {"Vzz_1e21_V_per_m2": 1.15, "asymmetry": 0.73}, "C4": {"Vzz_1e21_V_per_m2": 3.32, "asymmetry": 0.25}, "H1": {"Vzz_1e21_V_per_m2": 2.73, "asymmetry": 0.01, "isotope": "2H", "quadrupole_coupling_size_MHz": 0.189, "highest_NQR_line_MHz": 0.142}, "H2": {"Vzz_1e21_V_per_m2": 2.75, "asymmetry": 0.03, "isotope": "2H", "quadrupole_coupling_size_MHz": 0.19, "highest_NQR_line_MHz": 0.144}, "H3": {"Vzz_1e21_V_per_m2": 2.68, "asymmetry": 0.01, "isotope": "2H", "quadrupole_coupling_size_MHz": 0.185, "highest_NQR_line_MHz": 0.139}, "H4": {"Vzz_1e21_V_per_m2": 2.68, "asymmetry": 0.03, "isotope": "2H", "quadrupole_coupling_size_MHz": 0.185, "highest_NQR_line_MHz": 0.14}, "H5": {"Vzz_1e21_V_per_m2": 2.74, "asymmetry": 0.01, "isotope": "2H", "quadrupole_coupling_size_MHz": 0.189, "highest_NQR_line_MHz": 0.142}, "H6": {"Vzz_1e21_V_per_m2": 2.71, "asymmetry": 0.03, "isotope": "2H", "quadrupole_coupling_size_MHz": 0.187, "highest_NQR_line_MHz": 0.142}, "H7": {"Vzz_1e21_V_per_m2": 2.7, "asymmetry": 0.02, "isotope": "2H", "quadrupole_coupling_size_MHz": 0.187, "highest_NQR_line_MHz": 0.141}, "H8": {"Vzz_1e21_V_per_m2": 2.8, "asymmetry": 0.04, "isotope": "2H", "quadrupole_coupling_size_MHz": 0.193, "highest_NQR_line_MHz": 0.147}, "Se": {"Vzz_1e21_V_per_m2": -98.3, "asymmetry": 0.16}, "S": {"Vzz_1e21_V_per_m2": -14.4, "asymmetry": 0.9, "isotope": "33S", "quadrupole_coupling_size_MHz": 24.1, "highest_NQR_line_MHz": 13.6}, "Cl": {"Vzz_1e21_V_per_m2": 19.1, "asymmetry": 0.19, "Vzz_axis": "towards a neighbouring Se", "isotope": "35Cl", "quadrupole_coupling_size_MHz": 37.7, "highest_NQR_line_MHz": 19.0}}}, "structure": {"cell": {"a": 15.466, "b": 9.086, "c": 9.015, "beta": 111.06}, "sites": [["C", "8f", 0.0859, 0.3948, 0.1539], ["C", "8f", 0.117, 0.3373, 0.023], ["C", "8f", 0.1559, 0.3373, 0.3095], ["C", "8f", 0.1704, 0.1735, 0.2877], ["H", "8f", 0.0166, 0.3519, 0.1348], ["H", "8f", 0.0637, 0.3371, 0.9048], ["H", "8f", 0.0825, 0.4849, 0.6514], ["H", "8f", 0.1206, 0.104, 0.315], ["H", "8f", 0.1326, 0.3515, 0.4094], ["H", "8f", 0.1788, 0.3933, 0.0195], ["H", "8f", 0.2217, 0.3954, 0.3367], ["H", "8f", 0.2405, 0.1367, 0.3559], ["Se", "4a", 0, 0, 0], ["S", "8f", 0.1514, 0.1468, 0.0763], ["Cl", "8f", 0.1025, 0.188, 0.6622]], "relaxed_in": "r²SCAN+rVV10", "starting_structure": "a measured one from the Crystallography Open Database"}, "ground_state": {"method": "r²SCAN+rVV10", "program": "dft", "energy_above_hull_meV_per_atom": 45, "magnetic_order": "none"}, "notes_on_the_results": {"notes": ["By Löwdin's projections, Cl's p orbital along the axis of Vzz holds 1.59 electrons, and the two across it 1.94 each on average. These counts move charge from anions to cations, so they compare only between sites with like neighbours, and to about 0.03 electron. In our tests such counts followed large changes of a gradient, but not always those of about 10%.", "Where the asymmetry is near 1, Vzz's sign and axis say little."]}, "run_times": {"this_property": ["r²SCAN+rVV10 single point with electric field gradients (58 atoms, 75 k-points): 20 s on 16 vCPUs (AMD EPYC).", "r²SCAN+rVV10 single point (58 atoms, 75 k-points): 26 s on 16 vCPUs (AMD EPYC).", "Together these used 12 vCPU-minutes."]}}